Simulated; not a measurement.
{"formula": "Mg3Al14O24", "space_group": "Cm", "property": "effective masses", "method": {"name": "r²SCAN without spin–orbit coupling or phonons, as the bare bands' conductivity masses, averaged over each edge's carriers at 300 K", "program": "The DFT code and BoltzTraP2 26.3.1"}, "notes": ["A carrier's mass is the harmonic mean over directions.", "The distance to the next band is the least at one k-point, among the states within 0.1 eV of the edge.", "A density-of-states mass gives the effective density of states at 300 K, and can lie under the conductivity mass where a band isn't parabolic.", "Values are capped at 50 mₑ. A heavier mass is only rough, and the interpolation's noise can make it far too light.", "Coordinates of k are in the reciprocal axes of the conventional cell.", "The remaining notes are on the crystal's structure and ground state.", "The gap in r²SCAN is typically 20 to 30% too narrow, by our tests."], "caution": "Some of these results are doubtful; see the notes after them.", "values": {"electron_mass_mₑ": 0.41, "electron_masses_by_direction_mₑ": {"at 20° from a": 0.4, "along b": 0.41, "at 20° from the normal to the ab plane": 0.41}, "electron_density_of_states_mass_mₑ": 0.4, "effective_density_of_conduction_states_at_300_K_per_cm3": 6.4e+18, "conduction_bottom_at": "Γ", "distance_to_the_next_conduction_band_eV": 2.16, "hole_mass_mₑ": 13, "hole_masses_by_direction_mₑ": {"along b": 4.9, "at 2° from c": 33, "at 2° from the normal to the bc plane": "over 50"}, "hole_density_of_states_mass_mₑ": 11, "effective_density_of_valence_states_at_300_K_per_cm3": 8.7e+20, "valence_top_at": "zone-boundary point k = (0.5, 0.5, −0.5)", "distance_to_the_next_valence_band_eV": 0.29}, "structure": {"cell": {"a": 18.573, "b": 5.679, "c": 8.018, "beta": 114.62}, "sites": [["Mg", "2a", 0, 0, 0], ["Mg", "2a", 0.1724, 0, 0.4174], ["Mg", "2a", 0.5066, 0, 0.7549], ["Al", "2a", 0.0912, 0, 0.7106], ["Al", "2a", 0.3333, 0, 0.3383], ["Al", "2a", 0.4167, 0, 0.0467], ["Al", "2a", 0.588, 0, 0.2075], ["Al", "2a", 0.668, 0, 0.6719], ["Al", "2a", 0.752, 0, 0.3736], ["Al", "2a", 0.8395, 0, 0.0851], ["Al", "2a", 0.9195, 0, 0.5448], ["Al", "4b", 0.0039, 0.2481, 0.3804], ["Al", "4b", 0.1731, 0.2453, 0.0374], ["Al", "4b", 0.3337, 0.2419, 0.723], ["O", "2a", 0.0772, 0, 0.4618], ["O", "2a", 0.0963, 0, 0.9531], ["O", "2a", 0.2467, 0, 0.1357], ["O", "2a", 0.2668, 0, 0.6332], ["O", "2a", 0.4134, 0, 0.8077], ["O", "2a", 0.4235, 0, 0.299], ["O", "2a", 0.5816, 0, 0.4525], ["O", "2a", 0.5979, 0, 0.9872], ["O", "2a", 0.7517, 0, 0.1264], ["O", "2a", 0.7556, 0, 0.6236], ["O", "2a", 0.9064, 0, 0.7604], ["O", "2a", 0.9242, 0, 0.3048], ["O", "4b", 0.0005, 0.2215, 0.6081], ["O", "4b", 0.0051, 0.2799, 0.1509], ["O", "4b", 0.1614, 0.2519, 0.7936], ["O", "4b", 0.171, 0.2807, 0.2789], ["O", "4b", 0.3358, 0.2706, 0.4615], ["O", "4b", 0.3471, 0.2528, 0.9653]], "relaxed_in": "r²SCAN", "starting_structure": "a calculated one from the Materials Project"}, "ground_state": {"method": "r²SCAN", "program": "dft", "energy_above_hull_meV_per_atom": 21, "magnetic_order": "none"}, "notes_on_the_results": {"notes": ["Holes, whose edge lies at the zone-boundary point k = (0.5, 0.5, −0.5): 4.87 mₑ along b, 33.3 at 2° from c and 260 at 2° from the normal to the bc plane, with a harmonic mean of 12.5. Their density-of-states mass, with all bands and valleys, is 10.7 mₑ. At the edge's own wavevector, the next band lies 0.47 eV lower. Among the states within 0.1 eV of the edge, that vertical distance falls to about 0.29 eV."], "on_the_method": {"known_error": "We have no test on bands as narrow as its holes', whose masses depend strongly on the functional, and whose real carriers often hop as small polarons, while in our tests the electrons' masses of 12 semiconductors were 8% off HSE06's."}}, "run_times": {"this_property": ["r²SCAN single point with band energies, 6 runs (41 atoms, 24 k-points): from 16 s (bands at 40 k-points) to 1.9 min (bands at 320 k-points) on 16 vCPUs (AMD EPYC), summing to 6.4 min.", "r²SCAN single point with band energies (41 atoms, 24 k-points, bands at 1 k-point): 25 s on 4 vCPUs (AMD EPYC).", "BoltzTraP2, band interpolation and Boltzmann transport (41 atoms, 3 bands, 362 irreducible k-points): 15 s on 4 vCPUs (AMD EPYC).", "Together these used 1.8 vCPU-hours."]}}